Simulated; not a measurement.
{"formula": "Zr6PtSb2", "space_group": "P-62m", "property": "electric field gradients and quadrupole couplings", "method": {"name": "r²SCAN", "program": "dft", "known_error": "In our tests on 74 crystals, 83 quadrupole couplings of various elements lay typically 10% from the measured ones, and within 25% four times in five, though small ones can be far off."}, "notes": ["The gradients are for atoms at rest. Vzz is the tensor's principal value of largest size. A coupling is the size of eQVzz/h, for the isotope's tabulated quadrupole moment Q (Stone, IAEA, INDC(NDS)-0833, 2021). A site's number counts its element's sites in the structure's order.", "Spin–orbit coupling is left out, which can move the gradients at and beside Pt and Sb. In our tests it moved some heavy elements' by next to nothing, and Bi's in Bi₂Se₃ by over half."], "caution": "Some of these results are doubtful; see the notes after them.", "structure": {"cell": {"a": 7.847, "c": 3.715}, "sites": [["Zr", "3f", 0.4058, 0, 0], ["Zr", "3g", 0.7498, 0, 0.5], ["Pt", "1a", 0, 0, 0], ["Sb", "2d", "1/3", "2/3", 0.5]], "relaxed_in": "r²SCAN", "starting_structure": "a calculated one from the Materials Project"}, "values": {"sites": {"Zr1": {"Vzz_1e21_V_per_m2": 5.58, "asymmetry": 0.83, "isotope": "91Zr", "quadrupole_coupling_size_MHz": 23.8, "highest_NQR_line_MHz": 6.46}, "Zr2": {"Vzz_1e21_V_per_m2": -4.41, "asymmetry": 0.93, "isotope": "91Zr", "quadrupole_coupling_size_MHz": 18.8, "highest_NQR_line_MHz": 5.03}, "Pt": {"Vzz_1e21_V_per_m2": null}, "Sb": {"Vzz_1e21_V_per_m2": 1.85, "asymmetry": 0.0, "Vzz_axis": "along c", "isotope": "121Sb", "quadrupole_coupling_size_MHz": 24.3, "highest_NQR_line_MHz": 7.28}}}, "ground_state": {"method": "r²SCAN", "program": "dft", "energy_above_hull_meV_per_atom": 0, "magnetic_order": "none"}, "notes_on_the_results": {"notes": ["In 10²¹ V/m², Vzz comes out as +32.0 (asymmetry 0.00) at Pt. That isn't given as a value, since it's what is left of large parts that cancel, on which our codes have disagreed.", "By Löwdin's projections, Sb's p orbital along the axis of Vzz holds 1.23 electrons, and the two across it 1.26 each on average. These counts move charge from anions to cations, so they compare only between sites with like neighbours, and to about 0.03 electron. So small an imbalance says little about the gradient.", "At Zr1 and Zr2, a coarser mesh of k-points may change the gradient by up to a quarter, or by 0.04 × 10²¹ V/m² where it is small.", "Where the asymmetry is near 1, Vzz's sign and axis say little."]}, "run_times": {"this_property": ["r²SCAN single point with electric field gradients (9 atoms, 2,662 k-points): 18 s on 16 vCPUs (AMD EPYC).", "r²SCAN single point with electric field gradients (9 atoms, 1,088 k-points): 22 s on 4 vCPUs (AMD EPYC).", "r²SCAN single point (9 atoms, 637 k-points): 19 s on 4 vCPUs (AMD EPYC).", "Together these used 7.5 vCPU-minutes."]}}